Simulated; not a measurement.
{"formula": "Sc5Te3", "space_group": "P6_3/mcm", "property": "a calculation that gave no result", "of": {"calculation": "the vibrations' shifts with pressure"}, "method": {"name": "the vibrations' shifts with pressure, for the crystal as relaxed in r²SCAN", "program": "dft"}, "caution": "The crystal's structure or ground state is in some doubt; see the notes after the results.", "structure": {"cell": {"a": 8.519, "c": 5.79}, "sites": [["Sc", "4d", "1/3", "2/3", 0], ["Sc", "6g", 0.2578, 0, 0.25], ["Te", "6g", 0.6191, 0, 0.25]], "relaxed_in": "r²SCAN", "starting_structure": "a calculated one from the Alexandria database"}, "ground_state": {"method": "r²SCAN", "program": "dft", "energy_above_hull_meV_per_atom": 110, "magnetic_order": "antiferromagnetic"}, "notes_on_the_results": {"notes": ["It was stopped before it finished.", "The remaining notes are on the crystal's structure and ground state.", "Only some starts reach its moments, and DFT often gives such a metal moments that the real one lacks, so this one's may not be real."]}, "run_times": {"this_calculation": ["r²SCAN relaxation in a fixed cell, 5 runs (32 atoms, 180 k-points, spin-polarised): from 2.4 min to 3.7 min (both of those: 4 steps) on 16 vCPUs (AMD EPYC), summing to 15 min.", "r²SCAN finite-difference Γ-point phonons with their ground state, 2 runs (32 atoms, 180 k-points, spin-polarised): 3.3 to 4.8 h each on 16 vCPUs (Intel Xeon).", "r²SCAN finite-difference Γ-point phonons with their ground state, unfinished (32 atoms, 180 k-points, spin-polarised): 6.7 h on 16 vCPUs (Intel Xeon).", "Together these used 240 vCPU-hours."]}}